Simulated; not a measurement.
{"fragment": "HCl", "formula": "HCl", "face": "CoSi(100)", "about": "Part of a network of reactions for the thermal atomic layer deposition of CoSi on itself. The slab was cut from the crystal at rev-vdW-DF2's lattice (a = 4.419 Å), and is 7.5 Å thick, with its lowest 50% of atoms held and Co and Si outermost. In rev-vdW-DF2 it had the lowest surface energy, by only 1 to 3%, of 29 endings of 6 low-index faces that aren't polar, each in its smallest cell, at chemical potentials midway between those of the film's equilibria with its two neighbouring solids. In rev-vdW-DF2's tests of this slab with Cl, CO and an adatom, a finer k-mesh than the energies' moved an energy of adsorption by up to 0.008 eV (0.5%), a wider cell (where the site was the same) by 0.005 eV (0.3%), and more held layers by 0.01 eV (0.7%), where the percentages are of those energies' mean size. The clean slab has no moment in rev-vdW-DF2, but r²SCAN+rVV10 has a magnetic state that is 20 meV an atom lower, which isn't used.", "method": "Plane-wave PAW DFT. rev-vdW-DF2 made the structures and vibrations, from starts that learned potentials proposed, and r²SCAN+rVV10, optB88-vdW and RPBE are single points on those structures. optB88-vdW is close kin to rev-vdW-DF2, so their agreement shows little, and RPBE has no dispersion, so it binds large fragments too weakly. A star marks what is adsorbed. Each fragment is alone in its cell on a clean face, where a film that grows is crowded and rough. Energies are electronic, with no zero-point energy unless they say so. The slab is Co48Si48, with its lowest 48 atoms held, in a cell of 1.17 nm² by 22.5 Å, with a dipole correction. Its k-mesh is 2×2 shifted for structures and 3×3 for energies, which are extrapolated from a Gaussian smearing of 0.2 eV. Each energy had a search for lower electronic states. rev-vdW-DF2's also tested for a magnet, and the other methods have spin only where it found one. Free molecules and solids were relaxed in rev-vdW-DF2 too, in cells and meshes of their own, and each method has one cutoff for them and the slab. Atoms count as bonded within 1.22 times the sum of their covalent radii plus 0.1 Å, and hollows of different stacking aren't told apart. Wavenumbers are with the slab held still, so by the reduced mass the stretch of a bond to one of its atoms is too low, by up to about half where that atom is much the lighter.", "search": "The learned potential PET-MAD relaxed 32 starts, which were made by docking it at random sites. It then tried 16 changes to the lowest. Another learned potential relaxed 48 more starts. DFT relaxed 5 of the proposed structures.", "known_errors": ["Against 9 binding energies of H, O and small molecules on Ru, Rh and Ir, derived from measurements, the mean absolute error was 0.33 eV (29% of the mean size) in rev-vdW-DF2, 0.49 (43%) in r²SCAN+rVV10, 0.33 (29%) in optB88-vdW and 0.29 (25%) in RPBE. In rev-vdW-DF2, all of them were too strong. RPBE's error is mostly that of NH₃ and two alkanes, which it binds too weakly or not at all. In rev-vdW-DF2, 7 differences between them of over 0.2 eV (0.61 on average) were 25% off, and 100% had the right sign. So rev-vdW-DF2 missed our pass mark (0.2 eV and 25%, with differences under 50% off and 85% right in sign). Trends between faces are barely tested. No measured case had a halogen, a precursor or a large ligand, or was on Mo or a compound.", "A random 75 early fragments were searched again, about three times as hard and from another seed. In rev-vdW-DF2 that found a state over 0.1 eV lower (3% of a mean formation energy) in 6 of them, by at most 0.8 eV. The larger ones among them had had about 50 to 65 starts on PET-MAD, where later ones have 112."], "first_starts_that_became_something_else_on_PET-MAD": {"Cl* + H*": 4}, "adsorption_energy_eV": {"reaction": "HCl(g) → HCl*", "rev-vdW-DF2": -0.47, "r²SCAN+rVV10": -0.57, "optB88-vdW": -0.47, "RPBE": -0.04, "range": "0.53 eV, 137% of their mean size (0.10 eV without RPBE)", "signs": "agree"}, "desorption": {"about": "Whole, by detailed balance with an ideal gas, assuming that every collision sticks with no barrier, on 15 sites a nm². It may react sooner. The adsorbate's atoms vibrate harmonically on a rigid slab, with imaginary modes and those under 50 cm⁻¹ raised to that, which understates the entropy of what is loosely bound.", "°C": [200, 300, 400], "rev-vdW-DF2_zero_point_change_on_adsorbing_eV": 0.04, "free_energy_of_adsorption_at_10_Pa_eV": {"rev-vdW-DF2": [0.56, 0.76, 0.96], "r²SCAN+rVV10": [0.45, 0.65, 0.85], "optB88-vdW": [0.55, 0.76, 0.96]}, "log10_rate_constant_per_s": {"rev-vdW-DF2": [10.0, 10.7, 11.2], "r²SCAN+rVV10": [8.9, 9.8, 10.4], "optB88-vdW": [10.0, 10.7, 11.2], "range": [1.1, 0.9, 0.8]}, "unbound_at_this_structure_or_too_weakly_bound_for_a_rate_in": ["RPBE"]}, "in_rev-vdW-DF2": {"bonded": "Cl to 1 Co", "bonds_to_the_slab_Å": {"Cl1–Co(s)": [2.37]}, "own_bonds_Å": {"Cl1–H2": 1.3}, "bader_charge_e": 0.03, "bader_charges_e": {"Cl1": -0.26, "H2": 0.29}, "work_function_eV": {"clean": 4.79, "with_it": 4.43}, "d_band_centre_of_the_bonded_atoms_when_clean_eV": -1.05, "largest_move_of_a_slab_atom_Å": 0.11, "wavenumbers_cm-1": "55 69 146 150 458 2687", "structure_Å": "Cl1 0.00 0.00 2.37; H2 1.21 -0.45 2.58; Co(s) -0.26 -0.29 0.03"}, "run_times": ["a search for a fragment's poses with the learned potential PET-MAD (98 atoms): 253 s on 16 vCPUs (AMD EPYC).", "relaxations with a learned potential, and not DFT (98 atoms): 7 s on one shared H100.", "rev-vdW-DF2 relaxation of a slab, 6 runs (96 to 98 atoms): 26 to 235 s each on 16 vCPUs (AMD EPYC).", "rev-vdW-DF2 single point on a slab, with a search for lower electronic states, 3 runs (96 to 98 atoms): 20 to 536 s each on 16 vCPUs (AMD EPYC).", "r²SCAN+rVV10 single point on a slab, with a search for lower electronic states, 2 runs (96 to 98 atoms): 140 to 219 s each on 16 vCPUs (AMD EPYC).", "optB88-vdW single point on a slab, with a search for lower electronic states, 2 runs (96 to 98 atoms): 38 to 76 s each on 16 vCPUs (AMD EPYC).", "RPBE single point on a slab, with a search for lower electronic states, 2 runs (96 to 98 atoms): 33 to 55 s each on 16 vCPUs (AMD EPYC).", "rev-vdW-DF2 force constants of an adsorbate by finite differences in the DFT code (98 atoms): 266 s on 16 vCPUs (AMD EPYC)."]}